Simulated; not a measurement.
{"formula": "SrHfO3", "space_group": "Pnma", "property": "shifts of the vibrations at Γ with pressure", "method": {"name": "harmonic modes at Γ, from force constants by perturbation theory in r²SCAN, in cells with 2% less and more volume, with the shape and atoms relaxed", "program": "The DFT code, with our own scripts for the modes and their slopes", "known_error": "In our tests on 14 insulators without moments, half of 62 measured slopes, all under 10 cm⁻¹ per GPa, were met within 0.4, and nine in ten within 1.1."}, "notes": ["A Grüneisen parameter is −d ln ν/d ln V, and a slope is that times the frequency over the bulk modulus, both at zero pressure and 0 K.", "In our tests, two codes' Grüneisen parameters differed by up to 0.15 for lines above 170 cm⁻¹, and mostly by up to 0.4 for those from 90 to 150, and none under 90 was compared. For a line near 90 cm⁻¹ that pressure softens fast, they were −5.9 and −4.4.", "Polar modes are taken at their transverse frequencies.", "The values leave out spin–orbit coupling.", "The remaining notes are on the crystal's structure and ground state.", "The gap in r²SCAN is typically 20 to 30% too narrow, by our tests.", "With spin–orbit coupling a gap in r²SCAN is usually too narrow, so it needn't be nearer the real one than the gap without."], "structure": {"cell": {"a": 5.798, "b": 8.164, "c": 5.768}, "sites": [["Sr", "4c", 0.0264, 0.25, 0.4943], ["Hf", "4a", 0, 0, 0], ["O", "4c", 0.4849, 0.25, 0.5694], ["O", "8d", 0.2176, 0.5365, 0.7175]], "relaxed_in": "r²SCAN", "starting_structure": "a calculated one from the Materials Project"}, "values": {"highest_mode_slope_cm-1_per_GPa": 5.5, "highest_mode_gruneisen_parameter": 1.12, "least_gruneisen_parameter_of_modes_from_50_cm-1": 0.33, "modes": [{"frequency_cm-1": 88, "symmetry": "Au", "allowed_in": "neither Raman nor infrared", "gruneisen_parameter": 1.0, "slope_cm-1_per_GPa": 0.5, "kinetic_energy_and_motion": "Hf 61%, Sr 26%"}, {"frequency_cm-1": 92, "symmetry": "B1u", "allowed_in": "infrared", "gruneisen_parameter": 2.6, "slope_cm-1_per_GPa": 1.4, "kinetic_energy_and_motion": "Sr 75%, Hf 22%"}, {"frequency_cm-1": 92, "symmetry": "Ag", "allowed_in": "Raman", "gruneisen_parameter": 3.2, "slope_cm-1_per_GPa": 1.8, "kinetic_energy_and_motion": "Sr 61%, O 39%"}, {"frequency_cm-1": 96, "symmetry": "B2u", "allowed_in": "infrared", "gruneisen_parameter": 1.2, "slope_cm-1_per_GPa": 0.7, "kinetic_energy_and_motion": "Hf 85%"}, {"frequency_cm-1": 100, "symmetry": "B3u", "allowed_in": "infrared", "gruneisen_parameter": 2.2, "slope_cm-1_per_GPa": 1.3, "kinetic_energy_and_motion": "Sr 66%, Hf 28%"}, {"frequency_cm-1": 109, "symmetry": "Ag", "allowed_in": "Raman", "gruneisen_parameter": 3.0, "slope_cm-1_per_GPa": 1.9, "kinetic_energy_and_motion": "Sr 68%, O 32%"}, {"frequency_cm-1": 112, "symmetry": "Au", "allowed_in": "neither Raman nor infrared", "gruneisen_parameter": 1.3, "slope_cm-1_per_GPa": 0.9, "kinetic_energy_and_motion": "Hf 73%, Sr 25%"}, {"frequency_cm-1": 113, "symmetry": "Au", "allowed_in": "neither Raman nor infrared", "gruneisen_parameter": 1.7, "slope_cm-1_per_GPa": 1.1, "kinetic_energy_and_motion": "Hf 53%, Sr 45%"}, {"frequency_cm-1": 118, "symmetry": "B2g", "allowed_in": "Raman", "gruneisen_parameter": 2.7, "slope_cm-1_per_GPa": 1.9, "kinetic_energy_and_motion": "Sr 98%"}, {"frequency_cm-1": 125, "symmetry": "B2g", "allowed_in": "Raman", "gruneisen_parameter": 2.8, "slope_cm-1_per_GPa": 2.1, "kinetic_energy_and_motion": "O 68%, Sr 32%"}, {"frequency_cm-1": 127, "symmetry": "B2u", "allowed_in": "infrared", "gruneisen_parameter": 3.3, "slope_cm-1_per_GPa": 2.5, "kinetic_energy_and_motion": "Sr 63%, Hf 20%, O 17%"}, {"frequency_cm-1": 131, "symmetry": "B3u", "allowed_in": "infrared", "gruneisen_parameter": 3.6, "slope_cm-1_per_GPa": 2.8, "kinetic_energy_and_motion": "Sr 67%, Hf 20%"}, {"frequency_cm-1": 132, "symmetry": "B3g", "allowed_in": "Raman", "gruneisen_parameter": 3.1, "slope_cm-1_per_GPa": 2.5, "kinetic_energy_and_motion": "Sr 97%"}, {"frequency_cm-1": 136, "symmetry": "B1g", "allowed_in": "Raman", "gruneisen_parameter": 2.2, "slope_cm-1_per_GPa": 1.8, "kinetic_energy_and_motion": "O 92%"}, {"frequency_cm-1": 143, "symmetry": "B1u", "allowed_in": "infrared", "gruneisen_parameter": 2.6, "slope_cm-1_per_GPa": 2.2, "kinetic_energy_and_motion": "Sr 64%, Hf 26%"}, {"frequency_cm-1": 144, "symmetry": "B2g", "allowed_in": "Raman", "gruneisen_parameter": 2.9, "slope_cm-1_per_GPa": 2.5, "kinetic_energy_and_motion": "Sr 68%, O 32%"}, {"frequency_cm-1": 164, "symmetry": "B1g", "allowed_in": "Raman", "gruneisen_parameter": 1.8, "slope_cm-1_per_GPa": 1.7, "kinetic_energy_and_motion": "Sr 86%"}, {"frequency_cm-1": 169, "symmetry": "B3u", "allowed_in": "infrared", "gruneisen_parameter": 1.6, "slope_cm-1_per_GPa": 1.6, "kinetic_energy_and_motion": "Hf 74%, O 24%"}, {"frequency_cm-1": 171, "symmetry": "Ag", "allowed_in": "Raman", "gruneisen_parameter": 2.79, "slope_cm-1_per_GPa": 2.9, "kinetic_energy_and_motion": "Sr 67%, O 33%"}, {"frequency_cm-1": 185, "symmetry": "B1u", "allowed_in": "infrared", "gruneisen_parameter": 2.29, "slope_cm-1_per_GPa": 2.5, "kinetic_energy_and_motion": "Hf 49%, O 36%, Sr 15%"}, {"frequency_cm-1": 192, "symmetry": "B2u", "allowed_in": "infrared", "gruneisen_parameter": 1.29, "slope_cm-1_per_GPa": 1.5, "kinetic_energy_and_motion": "Hf 59%, O 40%"}, {"frequency_cm-1": 196, "symmetry": "B1u", "allowed_in": "infrared", "gruneisen_parameter": 1.14, "slope_cm-1_per_GPa": 1.3, "kinetic_energy_and_motion": "Hf 52%, O 44%"}, {"frequency_cm-1": 204, "symmetry": "Au", "allowed_in": "neither Raman nor infrared", "gruneisen_parameter": 0.88, "slope_cm-1_per_GPa": 1.1, "kinetic_energy_and_motion": "O 57%, Hf 42%"}, {"frequency_cm-1": 207, "symmetry": "B3u", "allowed_in": "infrared", "gruneisen_parameter": 1.14, "slope_cm-1_per_GPa": 1.4, "kinetic_energy_and_motion": "O 70%, Hf 26%"}, {"frequency_cm-1": 216, "symmetry": "Au", "allowed_in": "neither Raman nor infrared", "gruneisen_parameter": 0.33, "slope_cm-1_per_GPa": 0.4, "kinetic_energy_and_motion": "Hf 52%, O 48%"}, {"frequency_cm-1": 217, "symmetry": "B2u", "allowed_in": "infrared", "gruneisen_parameter": 0.96, "slope_cm-1_per_GPa": 1.2, "kinetic_energy_and_motion": "Hf 48%, O 45%"}, {"frequency_cm-1": 229, "symmetry": "B3u", "allowed_in": "infrared", "gruneisen_parameter": 1.88, "slope_cm-1_per_GPa": 2.6, "kinetic_energy_and_motion": "O 41%, Hf 33%, Sr 26%"}, {"frequency_cm-1": 233, "symmetry": "B1u", "allowed_in": "infrared", "gruneisen_parameter": 0.67, "slope_cm-1_per_GPa": 0.9, "kinetic_energy_and_motion": "O 49%, Hf 48%"}, {"frequency_cm-1": 237, "symmetry": "B3u", "allowed_in": "infrared", "gruneisen_parameter": 1.57, "slope_cm-1_per_GPa": 2.2, "kinetic_energy_and_motion": "O 65%, Hf 32%"}, {"frequency_cm-1": 249, "symmetry": "Ag", "allowed_in": "Raman", "gruneisen_parameter": 2.46, "slope_cm-1_per_GPa": 3.7, "kinetic_energy_and_motion": "O 96%"}, {"frequency_cm-1": 273, "symmetry": "B2u", "allowed_in": "infrared", "gruneisen_parameter": 2.37, "slope_cm-1_per_GPa": 3.9, "kinetic_energy_and_motion": "O 71%, Hf 29%"}, {"frequency_cm-1": 277, "symmetry": "Au", "allowed_in": "neither Raman nor infrared", "gruneisen_parameter": 2.29, "slope_cm-1_per_GPa": 3.8, "kinetic_energy_and_motion": "O 81%, Hf 16%"}, {"frequency_cm-1": 284, "symmetry": "Ag", "allowed_in": "Raman", "gruneisen_parameter": 0.97, "slope_cm-1_per_GPa": 1.6, "kinetic_energy_and_motion": "O 100%"}, {"frequency_cm-1": 286, "symmetry": "B1u", "allowed_in": "infrared", "gruneisen_parameter": 1.86, "slope_cm-1_per_GPa": 3.2, "kinetic_energy_and_motion": "O 83%"}, {"frequency_cm-1": 299, "symmetry": "B3g", "allowed_in": "Raman", "gruneisen_parameter": 0.72, "slope_cm-1_per_GPa": 1.3, "kinetic_energy_and_motion": "O 98%"}, {"frequency_cm-1": 303, "symmetry": "B1u", "allowed_in": "infrared", "gruneisen_parameter": 1.46, "slope_cm-1_per_GPa": 2.6, "kinetic_energy_and_motion": "O 78%, Hf 21%"}, {"frequency_cm-1": 323, "symmetry": "B1g", "allowed_in": "Raman", "gruneisen_parameter": 1.52, "slope_cm-1_per_GPa": 3.0, "kinetic_energy_and_motion": "O 95%"}, {"frequency_cm-1": 332, "symmetry": "B2g", "allowed_in": "Raman", "gruneisen_parameter": 1.39, "slope_cm-1_per_GPa": 2.8, "kinetic_energy_and_motion": "O 99%"}, {"frequency_cm-1": 338, "symmetry": "B1u", "allowed_in": "infrared", "gruneisen_parameter": 0.7, "slope_cm-1_per_GPa": 1.4, "kinetic_energy_and_motion": "O 81%"}, {"frequency_cm-1": 359, "symmetry": "B3u", "allowed_in": "infrared", "gruneisen_parameter": 0.86, "slope_cm-1_per_GPa": 1.8, "kinetic_energy_and_motion": "O 82%, Hf 15%"}, {"frequency_cm-1": 398, "symmetry": "B2g", "allowed_in": "Raman", "gruneisen_parameter": 0.57, "slope_cm-1_per_GPa": 1.4, "kinetic_energy_and_motion": "O 99%"}, {"frequency_cm-1": 411, "symmetry": "B3g", "allowed_in": "Raman", "gruneisen_parameter": 0.88, "slope_cm-1_per_GPa": 2.2, "kinetic_energy_and_motion": "O 100%"}, {"frequency_cm-1": 420, "symmetry": "Ag", "allowed_in": "Raman", "gruneisen_parameter": 0.91, "slope_cm-1_per_GPa": 2.3, "kinetic_energy_and_motion": "O 100%"}, {"frequency_cm-1": 434, "symmetry": "B3u", "allowed_in": "infrared", "gruneisen_parameter": 0.76, "slope_cm-1_per_GPa": 2.0, "kinetic_energy_and_motion": "O 84%, Hf 16%"}, {"frequency_cm-1": 446, "symmetry": "B2g", "allowed_in": "Raman", "gruneisen_parameter": 0.98, "slope_cm-1_per_GPa": 2.6, "kinetic_energy_and_motion": "O 100%"}, {"frequency_cm-1": 500, "symmetry": "Au", "allowed_in": "neither Raman nor infrared", "gruneisen_parameter": 2.26, "slope_cm-1_per_GPa": 6.8, "kinetic_energy_and_motion": "O 99%; stretches Hf–O"}, {"frequency_cm-1": 510, "symmetry": "B2u", "allowed_in": "infrared", "gruneisen_parameter": 1.88, "slope_cm-1_per_GPa": 5.8, "kinetic_energy_and_motion": "O 99%; stretches Hf–O"}, {"frequency_cm-1": 523, "symmetry": "B3u", "allowed_in": "infrared", "gruneisen_parameter": 1.68, "slope_cm-1_per_GPa": 5.3, "kinetic_energy_and_motion": "O 99%; stretches Hf–O"}, {"frequency_cm-1": 524, "symmetry": "Au", "allowed_in": "neither Raman nor infrared", "gruneisen_parameter": 1.9, "slope_cm-1_per_GPa": 6.0, "kinetic_energy_and_motion": "O 99%; stretches Hf–O"}, {"frequency_cm-1": 530, "symmetry": "B2u", "allowed_in": "infrared", "gruneisen_parameter": 1.82, "slope_cm-1_per_GPa": 5.8, "kinetic_energy_and_motion": "O 99%; stretches Hf–O"}, {"frequency_cm-1": 539, "symmetry": "B1u", "allowed_in": "infrared", "gruneisen_parameter": 1.72, "slope_cm-1_per_GPa": 5.5, "kinetic_energy_and_motion": "O 99%; stretches Hf–O"}, {"frequency_cm-1": 585, "symmetry": "B1g", "allowed_in": "Raman", "gruneisen_parameter": 1.88, "slope_cm-1_per_GPa": 6.6, "kinetic_energy_and_motion": "O 100%; stretches Hf–O"}, {"frequency_cm-1": 586, "symmetry": "B3g", "allowed_in": "Raman", "gruneisen_parameter": 1.96, "slope_cm-1_per_GPa": 6.9, "kinetic_energy_and_motion": "O 100%; stretches Hf–O"}, {"frequency_cm-1": 592, "symmetry": "Ag", "allowed_in": "Raman", "gruneisen_parameter": 1.84, "slope_cm-1_per_GPa": 6.5, "kinetic_energy_and_motion": "O 100%; stretches Hf–O"}, {"frequency_cm-1": 746, "symmetry": "B1g", "allowed_in": "Raman", "gruneisen_parameter": 1.3, "slope_cm-1_per_GPa": 5.8, "kinetic_energy_and_motion": "O 99%; stretches Hf–O"}, {"frequency_cm-1": 787, "symmetry": "B2g", "allowed_in": "Raman", "gruneisen_parameter": 1.14, "slope_cm-1_per_GPa": 5.4, "kinetic_energy_and_motion": "O 100%; stretches Hf–O"}, {"frequency_cm-1": 814, "symmetry": "B3g", "allowed_in": "Raman", "gruneisen_parameter": 1.12, "slope_cm-1_per_GPa": 5.5, "kinetic_energy_and_motion": "O 100%; stretches Hf–O"}], "bulk_modulus_GPa": 167, "percent_change_of_axes_for_1_percent_of_volume": {"a": 0.34, "b": 0.34, "c": 0.32}}, "ground_state": {"method": "r²SCAN", "program": "dft", "energy_above_hull_meV_per_atom": 0, "magnetic_order": "none"}, "notes_on_the_results": {"notes": ["A separate calculation of its harmonic spectrum, by frozen waves, found no imaginary mode at its own wavevectors."]}, "run_times": {"this_property": ["r²SCAN relaxation in a fixed cell, 6 runs (20 atoms, 150 k-points): from 11 s (1 step) to 28 s (4 steps) on 16 vCPUs (AMD EPYC), summing to 1.9 min.", "r²SCAN DFPT Γ-point phonons with their ground state, 3 runs (20 atoms, 36 k-points): 37 to 45 s each on 16 vCPUs (AMD EPYC), summing to 2.0 min.", "Together these used 62 vCPU-minutes."]}}